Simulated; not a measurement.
{"series": "H₂ molecules in amorphous In–Zn oxide (In:Zn = 1:2)", "what_changes": "the site", "about": "These values are gathered from the members' own records, and the series may have further members that aren't given here. A pair of members is compared in the methods that have both. The methods disagree on it if two put it in opposite orders, each by more than any stated margin, and it's otherwise too close to tell if one is within that margin. Signs are counted likewise. A percentage is null where the mean size is within the margin. Agreement between methods doesn't show that they're right.", "quantities": [{"quantity": "the formation energy at charge 0, where H₂ stays whole, in eV", "methods_and_checks": ["Plane-wave PAW DFT, in periodic amorphous cells of about 72 metal atoms that a learned potential quenched and r²SCAN relaxed. r²SCAN found the structures, and the hybrids are single points there. DD-PBE0 has 1/ε∞ of exact exchange, and HISS is a double range-separated hybrid. \"HSE06, relaxed\" is no single point, but has each structure converged again in HSE06. At each charge DFT relaxed starting structures about the site, and for a full shell that stayed there a learned potential proposed more. The lowest form at the site was taken, which needn't be the lowest in the cell. Where hops were searched, it then settled, step by step, into any lower minimum that it reaches with its electrons kept, either over less than 0.2 eV or, if that minimum is no hop away, by a way no higher than its lowest hop. Values are for the settled form unless they say otherwise. Only intact H₂ was searched, and a split pair may lie lower. Its turning is treated as a harmonic vibration, which is crude in a wide void. A formation energy has the Fermi level at the conduction edge, counts O from ½O₂ and H from ½H₂ at rest, and has Kumagai and Oba's correction for a charge's images. A level (q/q′) is the Fermi level at which those charges tie. Levels are counted from the same method's conduction edge in the perfect cell, with its atoms at rest, so a negative one is in the gap and a positive one in the band. A site that has no such form, as one that traps nothing, has no value. From each method's conduction edge, 29 levels lay on average 0.57 eV higher in r²SCAN than in the RPA with G₀W₀'s edge, and 0.40 higher in HSE06 (19 and 14% of G₀W₀'s gap). DD-PBE0's and HISS's differed from the RPA's by 2 and 5% of it (root mean squares), though their gaps are 17% wider. In a larger sample r²SCAN's offset from the RPA was about 60% greater in Ga₂O₃ than in In-rich films, and HSE06's 35% (from seven and eight levels), so both probably understate a fall in levels with Ga. Shallow forms may ionise in a larger cell, and are commonest in films with little Ga. We found no measured energy of H₂ in such a film, so that is unchecked. In crystalline ZnO, r²SCAN's harmonic H–H stretch was 1.4% under the one that measured lines imply."], "members": [{"member": "cell 1, site 149", "r²SCAN": 0.33, "HSE06": 0.43, "DD-PBE0": 0.42, "HISS": 0.34, "HSE06, relaxed": 0.43}, {"member": "cell 2, site 121", "r²SCAN": 0.31, "HSE06": 0.41, "DD-PBE0": 0.4, "HISS": 0.3, "HSE06, relaxed": 0.41}, {"member": "cell 4, site 121", "r²SCAN": 0.26, "HSE06": 0.38, "DD-PBE0": 0.37, "HISS": 0.33, "HSE06, relaxed": 0.38}, {"member": "cell 5, site 106", "r²SCAN": 0.17, "HSE06": 0.28, "DD-PBE0": 0.27, "HISS": 0.22, "HSE06, relaxed": 0.28}, {"member": "cell 6, site 150", "r²SCAN": 0.05, "HSE06": 0.16, "DD-PBE0": 0.15, "HISS": 0.1, "HSE06, relaxed": 0.17}, {"member": "cell 7, site 124", "r²SCAN": 0.46, "HSE06": 0.59, "DD-PBE0": 0.58, "HISS": 0.56, "HSE06, relaxed": 0.6}], "agreement": {"margin": 0.05, "all methods": {"on_each_member's_sign": {"agree": 5, "disagree": 0, "too_close_to_tell": 1}, "on_each_pair's_order": {"agree": 12, "disagree": 0, "too_close_to_tell": 3}}, "HSE06 against r²SCAN": {"on_each_member's_sign": {"agree": 5, "disagree": 0, "too_close_to_tell": 1}, "on_each_pair's_order": {"agree": 12, "disagree": 0, "too_close_to_tell": 3}, "mean_difference": 0.112, "mean_absolute_difference_as_percent_of_the_mean_size": 42.4, "mean_absolute_difference_in_changes_between_members_as_percent_of_their_mean_size": 8.1}, "DD-PBE0 against r²SCAN": {"on_each_member's_sign": {"agree": 5, "disagree": 0, "too_close_to_tell": 1}, "on_each_pair's_order": {"agree": 12, "disagree": 0, "too_close_to_tell": 3}, "mean_difference": 0.102, "mean_absolute_difference_as_percent_of_the_mean_size": 38.6, "mean_absolute_difference_in_changes_between_members_as_percent_of_their_mean_size": 8.1}, "HISS against r²SCAN": {"on_each_member's_sign": {"agree": 5, "disagree": 0, "too_close_to_tell": 1}, "on_each_pair's_order": {"agree": 12, "disagree": 0, "too_close_to_tell": 3}, "mean_difference": 0.045, "mean_absolute_difference_as_percent_of_the_mean_size": 18.4, "mean_absolute_difference_in_changes_between_members_as_percent_of_their_mean_size": 28.3}, "HSE06, relaxed against r²SCAN": {"on_each_member's_sign": {"agree": 5, "disagree": 0, "too_close_to_tell": 1}, "on_each_pair's_order": {"agree": 12, "disagree": 0, "too_close_to_tell": 3}, "mean_difference": 0.115, "mean_absolute_difference_as_percent_of_the_mean_size": 43.7, "mean_absolute_difference_in_changes_between_members_as_percent_of_their_mean_size": 10.5}}}, {"quantity": "the barrier of the lowest hop found at charge 0 (from H₂ to one H on metal and a hydroxyl), in eV", "methods_and_checks": ["Plane-wave PAW DFT, in periodic amorphous cells of about 72 metal atoms that a learned potential quenched and r²SCAN relaxed. r²SCAN found the structures, and the hybrids are single points there. DD-PBE0 has 1/ε∞ of exact exchange, and HISS is a double range-separated hybrid. \"HSE06, relaxed\" is no single point, but has each structure converged again in HSE06. At each charge DFT relaxed starting structures about the site, and for a full shell that stayed there a learned potential proposed more. The lowest form at the site was taken, which needn't be the lowest in the cell. Where hops were searched, it then settled, step by step, into any lower minimum that it reaches with its electrons kept, either over less than 0.2 eV or, if that minimum is no hop away, by a way no higher than its lowest hop. Values are for the settled form unless they say otherwise. Only intact H₂ was searched, and a split pair may lie lower. Its turning is treated as a harmonic vibration, which is crude in a wide void. A hop moves an O or H by over 1.5 Å to another site, or changes what an H is bonded to. It keeps any trapped electrons at every minimum and saddle on its way, and in r²SCAN has a barrier back of at least 0.15 eV. Its barrier is r²SCAN's highest saddle over the start, with no zero-point energy or correction for images. Where it has several, those within 0.1 eV of that one were tested too, and some lower ones, as where its prefactor is large. Its rate adds the waiting time over any of them that lengthens the wait by a quarter or more in some method. An untested one may still be the slowest. A rate is along that one way, and counts no time in any minimum but the start. A hop's end may fall further. A single hop may be undone, so these aren't the activation energies of diffusion. A hop is a site's lowest of its sort in r²SCAN, even where the defect would sooner ionise. A site has no value where none of that sort was converged, and may have none where its search suggests a lower one, so those that have one needn't be typical. Nor has it one in a method in which the hop is shallow, with a filled level at its start or a counted saddle over the conduction edge or within 0.3 eV of it. Against the RPA at the same structures, 36 barriers of defects with H were on average 12% lower in r²SCAN, and 7 to 8% in HSE06 and DD-PBE0, while HISS's scattered by 12%. For 24 of bare vacancies, the root mean square difference was 5% in HSE06 and DD-PBE0, 10% in r²SCAN and 14% in HISS. Converged again in cells eight times as large, in r²SCAN at the lower cutoff, 61 barriers moved by 0.10 eV (root mean square; 12% of their mean), and most where the defect rearranges the film widely. Nine more had saddles whose filled level lay over r²SCAN's conduction edge or within 0.3 eV of it, and at least four of those ionised. Even with their electrons kept at the defect, the nine fell by 25% on average (17% in HSE06 at those structures), and two by over 75%. We found no measured barrier or rate that is known to be this defect's, so these values are unchecked. Models of films' anneals and transistors' drift that were built on like calculations have missed their tests against measurements."], "members": [{"member": "cell 1, site 149", "r²SCAN": 0.39, "HSE06": 0.37, "DD-PBE0": 0.38, "HISS": 0.41, "HSE06, relaxed": 0.38}, {"member": "cell 2, site 121", "r²SCAN": 0.33, "HSE06": 0.38, "DD-PBE0": 0.38, "HISS": 0.43, "HSE06, relaxed": 0.37}, {"member": "cell 4, site 121", "r²SCAN": 0.27, "HSE06": 0.33, "DD-PBE0": 0.33, "HISS": 0.41, "HSE06, relaxed": 0.35}, {"member": "cell 5, site 106", "r²SCAN": 0.49, "HSE06": 0.49, "DD-PBE0": 0.49, "HISS": 0.51, "HSE06, relaxed": 0.5}, {"member": "cell 6, site 150", "r²SCAN": 0.5, "HSE06": 0.52, "DD-PBE0": 0.53, "HISS": 0.61, "HSE06, relaxed": 0.51}, {"member": "cell 7, site 124", "r²SCAN": 0.28, "HSE06": 0.3, "DD-PBE0": 0.31, "HISS": 0.43, "HSE06, relaxed": 0.3}], "agreement": {"margin": 0.05, "all methods": {"on_each_member's_sign": {"agree": 6, "disagree": 0}, "on_each_pair's_order": {"agree": 8, "disagree": 0, "too_close_to_tell": 7}}, "HSE06 against r²SCAN": {"on_each_member's_sign": {"agree": 6, "disagree": 0}, "on_each_pair's_order": {"agree": 9, "disagree": 0, "too_close_to_tell": 6}, "mean_difference": 0.0217, "mean_absolute_difference_as_percent_of_the_mean_size": 7.5, "mean_absolute_difference_in_changes_between_members_as_percent_of_their_mean_size": 29.9}, "DD-PBE0 against r²SCAN": {"on_each_member's_sign": {"agree": 6, "disagree": 0}, "on_each_pair's_order": {"agree": 9, "disagree": 0, "too_close_to_tell": 6}, "mean_difference": 0.0267, "mean_absolute_difference_as_percent_of_the_mean_size": 8.0, "mean_absolute_difference_in_changes_between_members_as_percent_of_their_mean_size": 27.2}, "HISS against r²SCAN": {"on_each_member's_sign": {"agree": 6, "disagree": 0}, "on_each_pair's_order": {"agree": 8, "disagree": 0, "too_close_to_tell": 7}, "mean_difference": 0.09, "mean_absolute_difference_as_percent_of_the_mean_size": 23.9, "mean_absolute_difference_in_changes_between_members_as_percent_of_their_mean_size": 55.4}, "HSE06, relaxed against r²SCAN": {"on_each_member's_sign": {"agree": 6, "disagree": 0}, "on_each_pair's_order": {"agree": 9, "disagree": 0, "too_close_to_tell": 6}, "mean_difference": 0.025, "mean_absolute_difference_as_percent_of_the_mean_size": 7.5, "mean_absolute_difference_in_changes_between_members_as_percent_of_their_mean_size": 29.9}}}, {"quantity": "the barrier of the lowest hop found at charge 0 (H₂ moves to another place), in eV", "methods_and_checks": ["Plane-wave PAW DFT, in periodic amorphous cells of about 72 metal atoms that a learned potential quenched and r²SCAN relaxed. r²SCAN found the structures, and the hybrids are single points there. DD-PBE0 has 1/ε∞ of exact exchange, and HISS is a double range-separated hybrid. \"HSE06, relaxed\" is no single point, but has each structure converged again in HSE06. At each charge DFT relaxed starting structures about the site, and for a full shell that stayed there a learned potential proposed more. The lowest form at the site was taken, which needn't be the lowest in the cell. Where hops were searched, it then settled, step by step, into any lower minimum that it reaches with its electrons kept, either over less than 0.2 eV or, if that minimum is no hop away, by a way no higher than its lowest hop. Values are for the settled form unless they say otherwise. Only intact H₂ was searched, and a split pair may lie lower. Its turning is treated as a harmonic vibration, which is crude in a wide void. A hop moves an O or H by over 1.5 Å to another site, or changes what an H is bonded to. It keeps any trapped electrons at every minimum and saddle on its way, and in r²SCAN has a barrier back of at least 0.15 eV. Its barrier is r²SCAN's highest saddle over the start, with no zero-point energy or correction for images. Where it has several, those within 0.1 eV of that one were tested too, and some lower ones, as where its prefactor is large. Its rate adds the waiting time over any of them that lengthens the wait by a quarter or more in some method. An untested one may still be the slowest. A rate is along that one way, and counts no time in any minimum but the start. A hop's end may fall further. A single hop may be undone, so these aren't the activation energies of diffusion. A hop is a site's lowest of its sort in r²SCAN, even where the defect would sooner ionise. A site has no value where none of that sort was converged, and may have none where its search suggests a lower one, so those that have one needn't be typical. Nor has it one in a method in which the hop is shallow, with a filled level at its start or a counted saddle over the conduction edge or within 0.3 eV of it. Against the RPA at the same structures, 36 barriers of defects with H were on average 12% lower in r²SCAN, and 7 to 8% in HSE06 and DD-PBE0, while HISS's scattered by 12%. For 24 of bare vacancies, the root mean square difference was 5% in HSE06 and DD-PBE0, 10% in r²SCAN and 14% in HISS. Converged again in cells eight times as large, in r²SCAN at the lower cutoff, 61 barriers moved by 0.10 eV (root mean square; 12% of their mean), and most where the defect rearranges the film widely. Nine more had saddles whose filled level lay over r²SCAN's conduction edge or within 0.3 eV of it, and at least four of those ionised. Even with their electrons kept at the defect, the nine fell by 25% on average (17% in HSE06 at those structures), and two by over 75%. We found no measured barrier or rate that is known to be this defect's, so these values are unchecked. Models of films' anneals and transistors' drift that were built on like calculations have missed their tests against measurements."], "members": [{"member": "cell 1, site 149", "r²SCAN": 0.83, "HSE06": 0.85, "DD-PBE0": 0.85, "HISS": 0.97, "HSE06, relaxed": 0.85}, {"member": "cell 2, site 121", "r²SCAN": 1.41, "HSE06": 1.41, "DD-PBE0": 1.41, "HISS": 1.45, "HSE06, relaxed": 1.4}, {"member": "cell 4, site 121", "r²SCAN": 1.18, "HSE06": 1.17, "DD-PBE0": 1.17, "HISS": 1.15, "HSE06, relaxed": 1.2}, {"member": "cell 5, site 106", "r²SCAN": 1.24, "HSE06": 1.29, "DD-PBE0": 1.29, "HISS": 1.29, "HSE06, relaxed": 1.3}, {"member": "cell 6, site 150", "r²SCAN": 0.87, "HSE06": 0.87, "DD-PBE0": 0.87, "HISS": 0.91, "HSE06, relaxed": 0.87}], "agreement": {"margin": 0.05, "all methods": {"on_each_member's_sign": {"agree": 5, "disagree": 0}, "on_each_pair's_order": {"agree": 9, "disagree": 0, "too_close_to_tell": 1}}, "HSE06 against r²SCAN": {"on_each_member's_sign": {"agree": 5, "disagree": 0}, "on_each_pair's_order": {"agree": 9, "disagree": 0, "too_close_to_tell": 1}, "mean_difference": 0.012, "mean_absolute_difference_as_percent_of_the_mean_size": 1.4, "mean_absolute_difference_in_changes_between_members_as_percent_of_their_mean_size": 9.2}, "DD-PBE0 against r²SCAN": {"on_each_member's_sign": {"agree": 5, "disagree": 0}, "on_each_pair's_order": {"agree": 9, "disagree": 0, "too_close_to_tell": 1}, "mean_difference": 0.012, "mean_absolute_difference_as_percent_of_the_mean_size": 1.4, "mean_absolute_difference_in_changes_between_members_as_percent_of_their_mean_size": 9.2}, "HISS against r²SCAN": {"on_each_member's_sign": {"agree": 5, "disagree": 0}, "on_each_pair's_order": {"agree": 9, "disagree": 0, "too_close_to_tell": 1}, "mean_difference": 0.048, "mean_absolute_difference_as_percent_of_the_mean_size": 5.4, "mean_absolute_difference_in_changes_between_members_as_percent_of_their_mean_size": 22.9}, "HSE06, relaxed against r²SCAN": {"on_each_member's_sign": {"agree": 5, "disagree": 0}, "on_each_pair's_order": {"agree": 9, "disagree": 0, "too_close_to_tell": 1}, "mean_difference": 0.018, "mean_absolute_difference_as_percent_of_the_mean_size": 2.0, "mean_absolute_difference_in_changes_between_members_as_percent_of_their_mean_size": 10.5}}}]}